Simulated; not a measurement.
{"material": "amorphous Sb₁₉Si₁₂Se₄₁Te₂₈", "nominal_atomic_percent": {"Sb": 19.0, "Se": 41.0, "Si": 12.0, "Te": 28.0}, "how_its_cells_were_made": "A learned potential (a NEP) cooled 6 melts of about 100 atoms (starting temperature 1200 K) at 0.7 K/ps, under 0.3 GPa, and another, PET-MAD, annealed them. VASP, in r²SCAN+rVV10 without spin, then relaxed each glass's atoms and volume at 0 K. The melts were cooled under a load, which was chosen to bring six trial glasses near their measured densities. So fast a quench leaves more disorder than a real glass has, and the composition may really crystallise or unmix.", "cell": "Number 1 of 6. One cell's values scatter about the glass's.", "atoms_in_the_cell": {"Sb": 18, "Se": 40, "Si": 12, "Te": 27}, "structure": {"method": "A learned potential's quench, last relaxed in r²SCAN+rVV10 by our DFT code.", "cubic_cell_side_angstrom": 14.723, "positions_angstrom": {"Sb": [[2.35, 5.46, 3.39], [0.46, 8.63, 0.13], [2.34, 5.21, 10.63], [5.9, 14.53, 12.99], [7.35, 10.04, 0.1], [10.12, 3.43, 12.8], [12.58, 5.84, 11.13], [13.53, 5.51, 5.22], [9.02, 6.66, 0.16], [5.64, 0.08, 3.43], [0.05, 3.31, 13.75], [8.64, 8.46, 3.69], [13.78, 12.41, 14.44], [14.38, 9.07, 10.85], [7.97, 14.11, 7.33], [9.77, 4.74, 4.23], [3.76, 9.5, 12.46], [12.01, 7.16, 1.77]], "Se": [[11.93, 5.2, 13.56], [5.91, 0.25, 8.7], [8.32, 7.89, 7.24], [4.08, 0.84, 11.42], [3.54, 4.57, 12.87], [8.01, 4.56, 13.84], [11.53, 12.9, 0.89], [5.64, 6.57, 9.58], [12.86, 1.54, 13.63], [8.21, 0.35, 11.76], [6.75, 4.38, 7.01], [8.57, 2.39, 4.17], [4.49, 4.06, 2.71], [3.98, 2.04, 5.52], [3.3, 0.38, 2.35], [11.39, 4.61, 2.21], [1.02, 3.23, 3.12], [13.42, 0.54, 7.84], [9.1, 13.47, 3.35], [2.52, 14.39, 8.18], [9.27, 1.39, 8.37], [1.09, 14.28, 5.03], [14.38, 11.94, 7.89], [8.08, 8.26, 13.08], [1.82, 1.49, 14.12], [6.97, 3.39, 10.71], [6.01, 13.02, 1.53], [4.85, 13.24, 5.44], [0.09, 13.95, 1.61], [5.06, 7.64, 5.96], [2.58, 5.28, 6.01], [5.56, 1.97, 14.44], [8.84, 1.01, 0.75], [5.8, 10.9, 12.54], [7.16, 10.48, 4.64], [11.98, 1.22, 3.16], [14.52, 6.41, 1.39], [6.03, 10.57, 8.22], [0.97, 7.45, 12.47], [9.6, 9.77, 1.73]], "Si": [[9.74, 0.91, 2.88], [5.72, 4.33, 9.07], [3.13, 2.38, 3.39], [12.45, 13.2, 8.18], [3.13, 14.68, 5.99], [3.72, 2.29, 13.14], [6.62, 9.26, 6.45], [0.49, 13.98, 7.22], [8.2, 13.57, 1.21], [12.73, 13.84, 2.56], [7.52, 1.36, 9.85], [6.45, 6.58, 7.43]], "Te": [[3.47, 3.27, 8.93], [3.37, 7.9, 0.24], [8.77, 12.27, 13.87], [0.74, 8.86, 5.59], [12.91, 12.28, 4.55], [13.88, 14.29, 12.3], [12.31, 9.63, 12.84], [0.65, 3.88, 6.85], [11.55, 3.84, 6.2], [12.03, 8.05, 4.44], [0.21, 10.07, 2.91], [4.38, 9.31, 2.4], [13.72, 6.51, 7.99], [10.61, 8.5, 10.81], [6.89, 6.82, 2.07], [12.0, 8.9, 8.44], [2.07, 11.53, 13.53], [10.39, 4.41, 10.13], [8.89, 12.05, 9.13], [10.82, 12.45, 6.39], [1.57, 7.95, 8.34], [2.57, 11.41, 2.37], [2.8, 10.8, 5.75], [0.91, 11.69, 10.99], [3.42, 10.36, 8.42], [14.7, 3.6, 10.85], [11.17, 13.1, 10.35]]}}, "density": {"method": "The volume that VASP's r²SCAN+rVV10 gave after the learned potential's quench.", "known_error": "It was about 4% under the measured density in 32 chalcogenide glasses and films.", "g_per_cm3": 4.75}, "thermal_conductivity": {"method": "Calculated by the harmonic theory of Allen and Feldman, in r²SCAN+rVV10 without spin, by our plane-wave PAW DFT code. That relaxed the cell's atoms again at its volume, to 0.003 eV/Å, and found its force constants by perturbation theory, at 300 eV and Γ. They were interpolated to 4×4×4 wavevectors, with the long-ranged forces of the Born charges. A mode's diffusivity sums its couplings to the others by the heat flux, and we gave that sum's delta function a Gaussian's standard deviation of 0.35 meV, which is four spacings of the lower half of the modes. The modes have Bose–Einstein statistics, and the structure is frozen at every temperature. Anharmonicity, the long free paths of sound waves, any electrons' heat and a film's interfaces are left out.", "known_error": "It usually reads low, and it failed its check on changes. For about 35 chalcogenide glasses and films at room temperature, it gave a median of about 0.75 of the measured value, and 0.6 to 1.15 for eight in ten. Most bulk selenides read about 0.7, as did Ge₂Sb₂Te₅, the best-measured film, while one laboratory's films and two Te-rich glasses mostly read high. It followed the changes among bulk Ge–Ga–Se glasses, but among like tellurides it did worse than assuming none. Other temperatures are unchecked, and many such glasses soften or crystallise below 600 K.", "at_300_k_w_per_m_k": 0.124, "along_x_y_and_z_at_300_k_w_per_m_k": [0.137, 0.111, 0.124], "by_temperature_w_per_m_k": {"100 K": 0.115, "150 K": 0.12, "200 K": 0.122, "250 K": 0.123, "300 K": 0.124, "400 K": 0.125, "500 K": 0.125, "600 K": 0.125}}, "dielectric_response": {"method": "Perturbation theory in r²SCAN+rVV10 by our DFT code, on one shifted k-point, with the ions' part from the harmonic modes at Γ. One soft mode can dominate that part in a cell.", "known_error": "These weren't checked against measurements, and defect levels in a quenched cell's gap can inflate them. In 99 chalcogenide cells the electronic constant was a median 6% above that of a method in VASP, and the static one 9%. In this cell, the program warned that the k-points may be too few for this response.", "electronic_dielectric_constant": 9.78, "static_dielectric_constant": 24.7, "mean_born_charges_e": {"Sb": 2.76, "Se": -1.58, "Si": 2.4, "Te": -0.56}}, "run_times": ["r²SCAN+rVV10 relaxation, perturbation theory with a field and Allen–Feldman sums in our DFT code (97 atoms): 1,006 s on 16 vCPUs (AMD EPYC)."]}